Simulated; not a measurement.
{"formula": "Sc4CoNi2Ir", "space_group": "R-3m", "property": "magnetic ground state among collinear orders", "method": {"name": "r²SCAN", "program": "dft", "known_error": "On metals of V to Ni other than oxides and halides in our tests, it told rightly whether a magnet has a net moment or is an antiferromagnet in 82 of 96, made strong magnets' net moments 14% too large on average, and gave moments to 13 of 22 that have no magnetic order. Its competing phases and elements may have used any of our builds. Put on one zero, their energies agreed within 0.13 meV per atom in nine of ten, but about one magnetic run in fifty ended in another state."}, "notes": ["The moments are spins alone, and a site's is that within a sphere whose radius is about 0.4 of its atom's shortest bond.", "A label such as Sc1 counts that element's sites, in the structure's order.", "The values with spin–orbit coupling rest on a further run, with no atom moved and the spins started along c. All the others leave it out.", "The polarisation is averaged over about 0.1 eV.", "Moments that are too large can reverse the polarisation's sign, as they do in iron.", "r²SCAN puts the magnetic metals Cr, Fe and Co too low in energy beside many of their compounds, so one that has been made can seem unstable, most of all where that element is among its competing phases.", "In our tests r²SCAN made most magnetic metals' net moments too large, a few by over half. A weak moment can be several times too large, and even a large one may not be real."], "caution": "Some of these results are doubtful; see the notes after them.", "structure": {"cell": {"a": 4.491, "c": 22.017}, "sites": [["Sc", "6c", 0, 0, 0.124], ["Sc", "6c", 0, 0, 0.3742], ["Co", "3a", 0, 0, 0], ["Ni", "6c", 0, 0, 0.2496], ["Ir", "3b", 0, 0, 0.5]], "relaxed_in": "r²SCAN", "starting_structure": "a calculated one from the Alexandria database"}, "values": {"magnetic_order": "ferromagnetic", "kind_of_order_is_decided_in_this_method": false, "net_moment_μB_per_formula_unit": 1.88, "magnetisation_T": 0.17, "site_moments_μB": {"Sc1": -0.07, "Sc2": -0.11, "Co": 1.47, "Ni": 0.59, "Ir": 0.18}, "spin_polarisation_at_fermi_level_percent": 25, "with_spin_orbit": {"sizes_of_spin_moments_μB": {"Co": 1.48, "Ni": 0.62, "Ir": 0.19}, "net_spin_moment_μB_per_formula_unit": 1.99}, "without_it_on_the_same_k_points": {"sizes_of_spin_moments_μB": {"Co": 1.48, "Ni": 0.61, "Ir": 0.19}, "net_spin_moment_μB_per_formula_unit": 2.0}, "list_of_orders": [{"order": "parallel spins", "energy_meV_per_magnetic_atom": 0}, {"order": "spins opposed in none of the Co–Ni pairs at 3.18 Å and 1/3 of the Ni–Ni pairs at 4.49 Å (0.4 μB on Ni)", "energy_meV_per_magnetic_atom": 4.3}, {"order": "spins opposed in 1/3 of the Co–Ni pairs at 3.18 Å and 5/9 of the Ni–Ni pairs at 4.49 Å (0.2 μB on Ni)", "energy_meV_per_magnetic_atom": 15.8}]}, "ground_state": {"method": "r²SCAN", "program": "dft", "energy_above_hull_meV_per_atom": 10}, "notes_on_the_results": {"notes": ["By their coarse meshes of k-points, the list's energies can be several meV off.", "The magnetic order is undecided, since the lowest states are too close to rank with confidence. One of them has opposed spins and no net moment, and the values are for another.", "This is the lowest state found from 11 collinear starts. The list's distances and energies, per Co or Ni atom, are from rougher runs with fewer k-points, on the structure relaxed from parallel spins. With the full k-points, and relaxed only where that promised a gain, the best other state lies 2.9 meV per Co or Ni atom higher. The list leaves out further states, from +20 up."]}}